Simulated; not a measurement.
{"formula": "GaAlAs2", "space_group": "R3m", "property": "Raman spectrum", "method": {"name": "harmonic modes at Γ, from force constants, Born charges and Raman tensors by perturbation theory in r²SCAN, with Placzek's formula for a powder's areas at 532 nm and 300 K, off resonance", "program": "The DFT code, with our own scripts for the modes, their symmetries and their areas", "known_error": "In our tests on 40 insulators, half of 110 measured Raman lines were met within 1.4%, and nine in ten within 7%; the line of largest area was the one that is measured strongest in 8 of 10 crystals (whose spectra we took from memory), and no efficiency was set against a measured one."}, "notes": ["Strongest means of largest area. Widths aren't calculated, and a narrow line may stand taller.", "Only a few kinds of bond are examined in naming a mode's motion, so it may also stretch others.", "The remaining notes are on the crystal's structure and ground state.", "The gap in r²SCAN is typically 20 to 30% too narrow, by our tests."], "caution": "Some of these results are doubtful; see the notes after them.", "values": {"lines_allowed_by_symmetry": 6, "strongest_line_cm-1": 256, "strongest_line_percent_of_area": 51, "strongest_line_efficiency_1e-9_per_cm_per_sr": 1300, "total_efficiency_1e-9_per_cm_per_sr": 2500, "lines": [{"frequency_cm-1": 71, "symmetry": "E", "area_percent_of_strongest": 11, "kinetic_energy_and_motion": "As 63%, Ga 21%, Al 15%"}, {"frequency_cm-1": 215, "symmetry": "A1", "area_percent_of_strongest": 9, "kinetic_energy_and_motion": "As 92%"}, {"frequency_cm-1": 246, "symmetry": "A1", "area_percent_of_strongest": 41, "kinetic_energy_and_motion": "Ga 66%, As 32%; stretches Ga–As"}, {"frequency_cm-1": 256, "symmetry": "E", "area_percent_of_strongest": 100, "kinetic_energy_and_motion": "Ga 50%, As 50%; stretches Ga–As"}, {"frequency_cm-1": 359, "symmetry": "E", "area_percent_of_strongest": 26, "kinetic_energy_and_motion": "Al 74%, As 26%; stretches Al–As"}, {"frequency_cm-1": 364, "symmetry": "A1", "area_percent_of_strongest": 9, "kinetic_energy_and_motion": "Al 85%, As 15%; stretches Al–As"}], "optical_modes_by_where_symmetry_allows_them": {"Raman and infrared": "3A1 + 3E"}, "mean_electronic_permittivity": 9.8}, "structure": {"cell": {"a": 4.012, "c": 19.652}, "sites": [["Ga", "3a", 0, 0, 0], ["Al", "3a", 0, 0, 0.4995], ["As", "3a", 0, 0, 0.125], ["As", "3a", 0, 0, 0.6247]], "relaxed_in": "r²SCAN", "starting_structure": "a calculated one from the Materials Project"}, "ground_state": {"method": "r²SCAN", "program": "dft", "energy_above_hull_meV_per_atom": 3, "magnetic_order": "none"}, "notes_on_the_results": {"notes": ["With a least direct gap of only 1.34 eV in r²SCAN, the Raman strengths are rough, and in our test a gap of 1.2 eV gave ZnO the wrong strongest line. They grow fast as a gap narrows, so any error in the gap shows in them, and a laser of 2.33 eV that is near the real gap, or above it, gives other strengths, by resonance.", "Polar modes are given at their transverse frequencies, with only the Raman area that is scattered within about 15 cm⁻¹ of those. Their longitudinal and oblique waves scatter at other frequencies, up to 385 cm⁻¹, and are left out of the lines, the total and the shares.", "A separate calculation of its harmonic spectrum, by frozen waves, found no imaginary mode at its own wavevectors."]}, "run_times": {"this_property": ["r²SCAN DFPT Γ-point phonons, permittivity and Born charges with their ground state (4 atoms, 256 k-points, 864-point k-mesh for the density and further k-points of its own for the field's response): 47 s on 4 vCPUs (AMD EPYC 9R45).", "r²SCAN DFPT Raman tensors and χ⁽²⁾ with their ground state (4 atoms, 6×6×6 k-mesh, 13×13×13 k-mesh for the density and further k-points of its own for the field's response): 13 s on one H100 GPU.", "Together these used 3.1 vCPU-minutes and 13 s of an H100."]}}